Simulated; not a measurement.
{"formula": "CsFeI4", "space_group": "P2_1/c", "property": "magnetic ground state among collinear orders", "method": {"name": "r²SCAN+U+rVV10 (U = 2.5 eV on Fe)", "program": "dft", "known_error": "On oxides and halides with a U in our tests, it told rightly whether a magnet has a net moment or is an antiferromagnet in 158 of 184, missed measured ordered moments by 0.3 μB on average, and gave an order to 10 of 11 that really have none. Its competing phases and elements may have used any of our builds. Put on one zero, their energies agreed within 0.13 meV per atom in nine of ten, but about one magnetic run in fifty ended in another state."}, "notes": ["The moments are spins alone, and a site's is that within a sphere whose radius is about 0.4 of its atom's shortest bond.", "A label such as I1 counts that element's sites, in the structure's order.", "The values with spin–orbit coupling rest on a further run, with no atom moved and the spins started along c. All the others leave it out.", "In our tests on five chlorides and bromides, the gap in r²SCAN with a U was up to 1.5 eV too narrow.", "With spin–orbit coupling a gap in r²SCAN+U+rVV10 is usually too narrow, so it needn't be nearer the real one than the gap without."], "caution": "Some of these results are doubtful; see the notes after them.", "values": {"magnetic_order": "antiferromagnetic", "kind_of_order_is_decided_in_this_method": true, "net_moment_μB_per_formula_unit": 0.0, "site_moments_μB": {"Fe": [3.82, -3.82], "I1": [0.11, -0.11], "I2": [0.11, -0.11], "I3": [0.12, -0.12], "I4": [0.12, -0.12]}, "with_spin_orbit": {"sizes_of_spin_moments_μB": {"Fe": 3.8}}, "without_it_on_the_same_k_points": {"sizes_of_spin_moments_μB": {"Fe": 3.82}}, "list_of_orders": [{"order": "the ground state's order (spins opposed in half of the Fe–Fe pairs at 6.10 Å, none at 6.65 Å and none at 6.71 Å)", "energy_meV_per_magnetic_atom": -17.7}, {"order": "spins opposed in half of the Fe–Fe pairs at 6.10 Å, all at 6.65 Å and all at 6.71 Å", "energy_meV_per_magnetic_atom": -17.3}, {"order": "spins opposed in all of the Fe–Fe pairs at 6.10 Å, all at 6.65 Å and all at 6.71 Å", "energy_meV_per_magnetic_atom": -16.8}, {"order": "spins opposed in half of the Fe–Fe pairs at 6.10 Å, none at 6.65 Å and all at 6.71 Å", "energy_meV_per_magnetic_atom": -15.8}, {"order": "parallel spins", "energy_meV_per_magnetic_atom": 0}]}, "structure": {"cell": {"a": 7.199, "b": 18.266, "c": 8.231, "beta": 107.06}, "sites": [["Cs", "4e", 0.1835, 0.1333, 0.2973], ["Fe", "4e", 0.1887, 0.6271, 0.795], ["I", "4e", 0.1795, 0.1521, 0.7979], ["I", "4e", 0.274, 0.5526, 0.0719], ["I", "4e", 0.2748, 0.5518, 0.5662], ["I", "4e", 0.3651, 0.7494, 0.8477]], "relaxed_in": "r²SCAN+U+rVV10 (U = 2.5 eV on Fe)", "starting_structure": "a measured one from the Crystallography Open Database"}, "ground_state": {"method": "r²SCAN+U+rVV10", "program": "dft", "energy_above_hull_meV_per_atom": 24}, "notes_on_the_results": {"notes": ["By their coarse meshes of k-points, the list's energies can be several meV off.", "Spins are opposed in half of the Fe–Fe pairs at 6.09 Å and in none at 6.64 Å. With its spins parallel, the net moment is 5.00 μB per formula unit, which counts the spin outside the spheres too.", "This is the lowest state found from 14 collinear starts. The list's distances and energies, per Fe, are from rougher runs with fewer k-points, on the structure relaxed from parallel spins. With the two compared states relaxed and with the full k-points, this state lies 18.3 meV per Fe below parallel spins. The list leaves out further states, from −14.8 up.", "By our own fit to the orders' energies, the couplings compete. So a non-collinear order, which this search leaves out, is likely to be lower.", "In its magnetic order, a distortion shifts atoms by up to 0.01 Å, which is averaged out in the structure that is given.", "The ground state's band edges weren't searched for again with spin–orbit coupling, so its gap with that may be too wide."]}}